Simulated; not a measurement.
{"material": "amorphous Si₈₁Y₁₄Al₅ oxynitride with 56% N", "family": "silicate glasses and oxynitrides", "design": {"base": "Si", "second": "Y", "second_percent": 14, "third": "Al", "third_percent": 5, "fourth": null, "fourth_percent": 0, "nitrogen": 56}, "nominal_atomic_percent": {"Al": 2.01, "N": 33.49, "O": 26.32, "Si": 32.55, "Y": 5.63}, "method": "The learned potential PET-MAD-S 1.6 cooled 6 melts of about 100 atoms (starting temperature 3800 to 4200 K) at 84 to 92 K/ps, with its pressure corrected to DFT's, to 45% of their starting temperature, and then to 300 K in a few ps. r²SCAN+rVV10 then relaxed each glass's atoms and volume at 0 K. Springs kept the hot anions from pairing. So fast a quench leaves more disorder than a real glass has, and the composition may really crystallise or unmix. VASP then calculated the cells in r²SCAN+rVV10 at one k-point, without spin. A cell counts as relaxed if no force is over 0.15 eV/Å. A learned potential proposes how the ions follow a strain or a field, and directions in which it slides are pinned. That can leave one cell's modulus a fifth too high. The moduli are Voigt's averages, an upper bound. Neighbours are counted within 1.32 times the cation's usual distance to its three nearest anions, and their means are over the cations. The mean bond length averages each kind of bond's median. The formation energy is from the elements' crystals and molecules, whose runs had their own cutoff and k-meshes, with no correction. The electrons' responses are plain r²SCAN's. The spectrum is of independent electrons on a finer mesh, with the empty bands raised by HSE06's shift. Tauc's line is fitted where α is 30,000 to 200,000 per cm, and no gap is given where it ends well below the cells' lowest transitions. The index is at 633 nm, from ε∞ in a finite field, with that spectrum's dispersion.", "check_against_measurements": {"summary": "Against measurements on dense films and bulk glasses of oxides and oxynitrides, this method's mean error, and its root-mean-square error in a change, were: density 1% low and 5% (45 cases); Young's modulus 18% low and 21% (29 cases); index 1% high and 3% (34 cases); dielectric constant κ 3% low and 37% (76 cases); Tauc gap 13% low and 23% (31 cases, and 1 with no value). Over amorphous materials of all sorts, they were 1% high and 2% for 50 bond lengths, and 1% high and 13% for 53 coordination numbers. No formation energy or thermal conductivity was compared.", "properties": {"density": {"bar": "met", "least_change_taken_as_resolved": "12%"}, "Young's modulus": {"bar": "missed, with an error in a change of 21% (23% among films), against a bar of 11% and 64% for predicting no change", "least_change_taken_as_resolved": "26%"}, "refractive index": {"bar": "missed, with an error in a change of 4.1% among films, against a bar of 3.5% and 19% for predicting no change", "least_change_taken_as_resolved": "7%"}, "dielectric constant κ": {"bar": "missed, with an error in a change of 37% (45% among films), against a bar of 15% and 90% for predicting no change", "least_change_taken_as_resolved": "45%"}, "Tauc gap": {"bar": "missed, with an error in a change of 23%, against a bar of 9% and 39% for predicting no change", "least_change_taken_as_resolved": "26%"}, "mean bond length": {"bar": "missed, with an error in a change of 2.7% among films, against a bar of 2% and 22% for predicting no change", "least_change_taken_as_resolved": "4%"}, "mean coordination number": {"bar": "missed, with an error in a change of 13% (15% among films), against a bar of 10% and 69% for predicting no change", "least_change_taken_as_resolved": "17%"}}}, "density_g_per_cm3": {"mean": 3.218, "standard_error": 0.019, "cells": 6}, "youngs_modulus_gpa": {"mean": 153.46, "standard_error": 5.866, "cells": 6}, "refractive_index": {"mean": 1.88, "standard_error": 0.007, "cells": 4}, "static_dielectric_constant": {"mean": 9.046, "standard_error": 0.131, "cells": 4}, "tauc_gap_ev": {"mean": 4.653, "standard_error": 0.162, "cells": 4}, "mean_coordination": {"mean": 4.31, "standard_error": 0.022, "cells": 6}, "mean_bond_length_angstrom": {"mean": 1.839, "standard_error": 0.003, "cells": 6}, "formation_energy_ev_per_atom": {"mean": -1.961, "standard_error": 0.011, "cells": 6}, "reuss_lower_bound_on_youngs_modulus_gpa": 140.065, "neighbours": {"Al": {"N": {"number": 2.5, "median_distance_angstrom": 1.879}, "O": {"number": 1.583, "median_distance_angstrom": 1.76}}, "N": {"Al": {"number": 0.149, "median_distance_angstrom": 1.879}, "Si": {"number": 2.54, "median_distance_angstrom": 1.729}, "Y": {"number": 0.535, "median_distance_angstrom": 2.389}}, "O": {"Al": {"number": 0.12, "median_distance_angstrom": 1.76}, "Si": {"number": 1.753, "median_distance_angstrom": 1.649}, "Y": {"number": 0.608, "median_distance_angstrom": 2.358}}, "Si": {"N": {"number": 2.617, "median_distance_angstrom": 1.729}, "O": {"number": 1.413, "median_distance_angstrom": 1.649}}, "Y": {"N": {"number": 3.176, "median_distance_angstrom": 2.389}, "O": {"number": 2.824, "median_distance_angstrom": 2.358}}}, "spectrum": {"note": "Near and below the gap it includes the defect states that so fast a quench leaves.", "photon_energy_ev": [3.7, 4.2, 4.7, 5.2, 5.7, 6.2, 6.7, 7.2, 7.7], "epsilon_2": [0.001, 0.005, 0.04, 0.191, 0.426, 0.795, 1.301, 1.807, 2.311]}, "notes_on_the_results": {"remarks": ["HSE06's highest filled and lowest empty levels at Γ, which may be a defect's, lie 4.07, 4.14, 3.69, 4.46 eV apart in the cells. It puts the six levels on each side of the gap 0.97 eV further apart, on average, than r²SCAN does.", "Tauc's line is fitted to the cells' mean r²SCAN spectrum of independent electrons, raised by that much, where α is 30,000 to 200,000 cm⁻¹. α first reaches 10,000 cm⁻¹ at 4.90 eV and 100,000 cm⁻¹ at 6.15 eV.", "The cells' own indices are 1.867, 1.881, 1.898, 1.874, and those cells' mean density is 3.218 g/cm³."]}, "run_times": ["melt and quench on the learned potential PET-MAD-S 1.6 (with VASP's single points, to correct its pressure), 6 runs (97 to 102 atoms): 4,097 to 6,505 s each on 4 vCPUs (AMD EPYC, Intel Xeon).", "r²SCAN+rVV10 relaxation in VASP, 6 runs (97 to 102 atoms): 164 to 439 s each on 16 vCPUs (AMD EPYC, Intel Xeon).", "r²SCAN response to a field in VASP, 4 runs (97 to 102 atoms): 636 to 1,501 s each on 16 vCPUs (AMD EPYC, Intel Xeon).", "r²SCAN+rVV10 force constants in VASP, 4 runs (97 to 102 atoms): 346 to 891 s each on 16 vCPUs (AMD EPYC).", "r²SCAN+rVV10 elastic constants in VASP, 6 runs (97 to 102 atoms): 531 to 984 s each on 16 vCPUs (AMD EPYC, Intel Xeon).", "HSE06 levels in VASP, 4 runs (97 to 102 atoms): 83 to 101 s each on 16 vCPUs (AMD EPYC, Intel Xeon).", "r²SCAN optical spectrum in VASP, 4 runs (97 to 102 atoms): 305 to 882 s each on 16 vCPUs (AMD EPYC, Intel Xeon)."]}